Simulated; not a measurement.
{"formula": "KF", "space_group": "Fm-3m", "property": "relaxed structure and ground state", "method": {"name": "r²SCAN", "program": "dft", "in_general": "The crystal is relaxed with density functional theory in a plane-wave PAW code, using r²SCAN, a meta-GGA functional, with spin. DFT starts from a learned potential's guess (PET-MAD or PET-OMat) where that lies near the starting structure, and from the starting structure too where the guess goes far. A few collinear magnetic orders are tried wherever a moment survives, and the relaxation keeps the starting symmetry unless such an order lowers it. All this is at 0 K, for perfectly ordered crystals, without zero-point energy, spin–orbit coupling, a Hubbard U or long-range dispersion forces."}, "values": {"volume_Å3_per_atom": 18.8, "density_g_per_cm3": 2.57, "formation_energy_eV_per_atom": -2.929, "cohesive_energy_eV_per_atom": 3.79, "band_gap_eV": 6.91, "least_direct_gap_eV": 6.91, "magnetic_order": "none"}, "structure": {"cell": {"a": 5.318}, "sites": [["K", "4a", 0, 0, 0], ["F", "4b", 0.5, 0.5, 0.5]], "relaxed_in": "r²SCAN", "starting_structure": "a measured one from the Crystallography Open Database", "before_relaxation": {"space_group": "Fm-3m", "cell": {"a": 5.347}, "sites": [["K", "4a", 0, 0, 0], ["F", "4b", 0.5, 0.5, 0.5]]}}, "measured": ["Measured at an unlisted temperature: a = 5.347 Å (Wyckoff, Crystal Structures, volume 1, 1963; COD 9008652). The relaxed volume is 1.6% smaller."], "notes_on_the_results": {"notes": ["Relaxed KF: space group Fm-3m, 2 atoms in the primitive cell, 18.80 Å³ per atom, 2.57 g/cm³", "Neighbours: K has 6 F at 2.66 Å [KF₆ octahedron]. F has 6 K at 2.66 Å. The shortest K–K distance is 3.76 Å.", "Formation energy: −2.929 eV per atom, from bcc K (space group Im-3m) and F₂ molecules.", "Cohesive energy: 3.79 eV per atom, from free atoms. The elements' own are K 0.85, F 0.88.", "Magnetism: no moments survive from a start with parallel spins.", "Band gap (r²SCAN): 6.91 eV, direct, at Γ."]}, "run_times": {"this_calculation": ["r²SCAN single point, 2 runs (2 atoms): 1 s (1,024 k-points) and 2 s (6×6×6 k-mesh, spin-polarised) on 4 vCPUs.", "r²SCAN relaxation (2 atoms, 6×6×6 k-mesh, 3 steps): 1 s on 4 vCPUs (Intel Xeon 6975P-C).", "r²SCAN single point with band energies, 2 runs (2 atoms, 6×6×6 k-mesh): 1 s (bands at 68 k-points) and 1 s (bands at 2 k-points) on 4 vCPUs (Intel Xeon).", "Together these used 24 vCPU-seconds."]}}